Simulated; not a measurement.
{"formula": "Eu2YTaO6", "space_group": "P2_1/c", "property": "refractive index and optical absorption", "method": {"name": "r²SCAN by independent particles, moved to HSE06's gap, without excitons, local fields, phonons or spin–orbit coupling", "program": "dft", "known_error": "In our test on PbTe, whose gap spin–orbit coupling nearly closes, this method falsely made it a solar cell of 28% efficiency."}, "notes": ["The onsets share the error of HSE06's gap. In our tests on three rock-salt chalcogenides of divalent europium, HSE06's gap was 1 to 1.5 eV narrower than the measured one, and we have no test on its other compounds.", "The remaining notes are on the crystal's structure and ground state.", "r²SCAN can make the volume of a compound of divalent Eu 5% too small.", "r²SCAN puts europium's filled 4f states too high, so the real gap may be much wider than r²SCAN's.", "With spin–orbit coupling a gap in r²SCAN is usually too narrow, so it needn't be nearer the real one than the gap without.", "r²SCAN can choose the wrong magnetic order, or give one to a crystal that really has none."], "caution": "Some of these results are doubtful; see the notes after them.", "values": {"refractive_index_at_long_wavelengths": 2.25, "electronic_permittivity": 5.07, "refractive_index_at_589_nm": 2.76, "refractive_index_at_589_nm_by_polarisation": {"perpendicular to the bc plane": 2.63, "along c": 2.79, "along b": 2.85}, "birefringence_at_long_wavelengths": 0.051, "birefringence_at_589_nm": 0.221, "abbe_number": null, "onset_of_direct_absorption_at_1_per_μm_eV": 2.14, "onset_above_band_gap_eV": 0.05, "onset_of_direct_absorption_at_10_per_μm_eV": 2.28, "direct_absorption_at_589_nm_per_μm": 0, "efficiency_of_an_ideal_solar_cell_0.5_μm_thick_by_direct_absorption_percent": 18.4}, "structure": {"cell": {"a": 5.759, "b": 5.888, "c": 10.001, "beta": 124.89}, "sites": [["Eu", "4e", 0.2625, 0.0464, 0.7497], ["Y", "2a", 0, 0, 0], ["Ta", "2d", 0.5, 0, 0.5], ["O", "4e", 0.1729, 0.029, 0.2658], ["O", "4e", 0.2702, 0.6947, 0.0472], ["O", "4e", 0.3613, 0.2235, 0.0522]], "relaxed_in": "r²SCAN", "starting_structure": "a guess, made by putting other elements into another crystal's structure, and relaxing or resizing it with learned potentials"}, "ground_state": {"method": "r²SCAN", "program": "dft", "energy_above_hull_meV_per_atom": 0, "magnetic_order": "antiferromagnetic"}, "notes_on_the_results": {"notes": ["Spin–orbit coupling takes much of r²SCAN's gap, so this spectrum, which lacks it, may be far from the real one.", "Every transition is moved up by 1.50 eV, which makes the least direct gap 2.12 eV, as in HSE06. The band gap in HSE06 is 2.09 eV, and without phonons nothing is absorbed between the two.", "The transition across r²SCAN's least direct gap, at Γ, is weak: its Kane energy 2|p|²/m is 0.05 eV, as a mean over polarisations. That is summed over the 4 transitions within about 0.03 eV of the lowest. No transition at that point up to 3.0 eV higher has a mean Kane energy of 1 eV.", "The polarisations' onsets lie close together: their spread, from where one reaches 1 per μm to where all do, is 0.05 eV.", "Up to 9 eV, the mean ε₂, smoothed by 0.1 eV, has peaks of 4.9 at 2.6 eV, 1.6 at 4.3 eV and 5.9 at 7.6 eV.", "The mean index rises by 0.0659 from 656 to 486 nm, for an Abbe number of 26.8, which doesn't count, since the crystal absorbs at or near those wavelengths.", "Sunlight (AM1.5G) offers 12.6 mA/cm² above the band gap of 2.09 eV, of which a film 500 nm thick on a mirror, with no reflection at its front, absorbs 11.2. With only the radiative loss of a perfect absorber with that gap, a film's efficiency would be 18.4%. That is as uncertain as the absorption near the edge.", "The shift exceeds the gap that it corrects, so the strength of the absorption near the edge is uncertain. Where that absorption is strong, the index is uncertain too, even at long wavelengths. In a magnet one shift for all transitions is crude, and those within an ion's own shell, which colour many such crystals, are missing. r²SCAN misplaces the f levels of Eu, so the transitions from or to them are unreliable.", "Spin–orbit coupling, which is left out, narrows the band gap by an estimated 0.27 eV, and may move the onsets by as much. The absorption at 589 nm could then be much stronger.", "The remaining notes are on the crystal's structure and ground state.", "Learned potentials relaxed some other structures of this formula and put them higher, and DFT didn't calculate them, so one may still be lower.", "Going by its formulas, the lowest mixture of competing phases holds more trivalent Eu than the crystal does. r²SCAN binds that ion too weakly, and so puts the crystal too low against that mixture."]}, "run_times": {"this_property": ["HSE06 single point with band energies (20 atoms, 24 k-points, bands at 4 k-points, spin-polarised): 85 s on 16 vCPUs (Intel Xeon).", "r²SCAN single point with independent-particle optics (20 atoms, 150 k-points, 75-point k-mesh for the optics, 222 bands, k·p interpolation between the k-points, spin-polarised): 2.4 min on 16 vCPUs (Intel Xeon).", "r²SCAN single point with independent-particle optics (20 atoms, 150 k-points, 1 k-point for the optics, 94 empty bands, spin-polarised): 3.2 min on 16 vCPUs (Intel Xeon).", "Together these used 1.9 vCPU-hours."]}}